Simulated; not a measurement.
{"formula": "InAlAs2", "space_group": "I-42d", "property": "a calculation that gave no result", "of": {"calculation": "the electrons' response", "settings": {"functional": "hse06"}}, "method": {"name": "the electrons' response in HSE06, for the crystal as relaxed in r²SCAN+rVV10", "program": "dft"}, "notes": ["The remaining notes are on the crystal's structure and ground state.", "The gap in r²SCAN+rVV10 is typically 20 to 30% too narrow, by our tests."], "structure": {"cell": {"a": 5.871, "c": 11.693}, "sites": [["In", "4a", 0, 0, 0], ["Al", "4b", 0, 0, 0.5], ["As", "8d", 0.2761, 0.25, 0.125]], "relaxed_in": "r²SCAN+rVV10", "starting_structure": "a calculated one from the Alexandria database"}, "ground_state": {"method": "r²SCAN+rVV10", "program": "dft", "energy_above_hull_meV_per_atom": 0, "magnetic_order": "none"}, "notes_on_the_results": {"notes": ["It was stopped before it finished.", "The remaining notes are on the crystal's structure and ground state.", "An estimate puts this formula's other structure higher. It rests on a stored DFT result in the DFT code's r²SCAN, shifted by a fit to the scale of the DFT code's r²SCAN+rVV10. Only the shift depends on a structure that a learned potential relaxed."]}, "run_times": {"this_calculation": ["HSE06 single point (8 atoms, 36 k-points): 37 s on 16 vCPUs (Intel Xeon).", "HSE06 DFPT permittivity and Born charges with their ground state (8 atoms, 36 k-points): 6.8 min on 16 vCPUs (AMD EPYC).", "HSE06 DFPT permittivity and Born charges with their ground state, unfinished (8 atoms, 147 k-points): 5.0 h on 16 vCPUs (AMD EPYC).", "Together these used 82 vCPU-hours."]}}